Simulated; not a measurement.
{"formula": "SrYNi2P2", "space_group": "P-3m1", "property": "optical response and colour of a metal", "method": {"name": "r²SCAN", "program": "dft", "known_error": "In our tests on 21 metals, its reflectance near 633 nm missed the measured one by 4 percentage points in the median, but by 19 to 28 in copper, TiN and AuAl₂, and in an earlier test by 38 in VN."}, "notes": ["The spectrum is that of independent particles, without local fields or spin–orbit coupling. The free electrons' damping isn't calculated, but taken as 0.1 eV. The transitions between bands are smeared by 0.1 eV, and their lifetimes, which would smooth peaks and dips, are left out.", "A reflectance is a flat surface's at normal incidence, and the colour is that of its mirror reflection in daylight. They and ε are means over polarisations. The film is free-standing and has that mean ε, and the sunlight is AM1.5G. The sphere is far smaller than the wavelength, and a value for a range is a mean over photon energy. The dip is the lowest clear local minimum from 390 to 750 nm, and its place is only rough.", "The lowest plasmon is taken as the first energy at which ε₁ rises through zero with an ε₂ under 2, or under 5 if that zero is sharp. The strongest peak of energy loss can lie far higher. Over 8 eV ε₁ often grazes zero, so the plasmon can be many eV wide, and another zero could have counted. Its energy hasn't been tested against measurement."], "structure": {"cell": {"a": 3.897, "c": 8.336}, "sites": [["Sr", "1a", 0, 0, 0], ["Y", "1b", 0, 0, 0.5], ["Ni", "2d", "1/3", "2/3", 0.2707], ["P", "2d", "1/3", "2/3", 0.731]], "relaxed_in": "r²SCAN", "starting_structure": "a calculated one from the Alexandria database"}, "values": {"unscreened_plasma_energy_of_free_electrons_eV": 3.73, "least_unscreened_plasma_energy_over_polarisations_eV": 0.79, "polarisation_of_plasmon_and_onset": "across c", "lowest_plasmon_eV": 14.94, "interband_onset_eV": null, "reflectance_percent": {"450 nm": 30, "550 nm": 48, "633 nm": 48, "650 nm": 46}, "permittivity_at_633_nm": {"ε1": 1.1, "ε2": 12}, "dip_in_reflectance": {"wavelength_nm": 410, "reflectance_percent": 24}, "interband_ε2": {"0.5 eV": 24, "0.75 eV": 34, "1 eV": 23, "1.25 eV": 13, "1.5 eV": 8.9, "2 eV": 11, "3 eV": 4.7, "5 eV": 7.1}, "colour_CIELAB": {"L*": 74, "a*": -5, "b*": 20, "C*": 21}, "sunlight_absorbed_by_an_opaque_piece_percent": 50, "daylight_through_a_10_nm_film_percent": 43, "width_of_hyperbolic_range_eV": 0.15, "absorption_of_a_small_sphere_in_water_um2_per_um3": {"400 to 700 nm": 27, "700 to 1350 nm": 8.1}, "mean_interband_ε2_from_800_to_2500_nm": 21}, "ground_state": {"method": "r²SCAN", "program": "dft", "energy_above_hull_meV_per_atom": 12, "magnetic_order": "none"}, "notes_on_the_results": {"notes": ["The DFT code found the electrons' ground state again for the spectrum, with its own PAW datasets, at the structure that an earlier build had relaxed. The spectrum's ε₁ includes, at each photon energy, the part from the empty bands above those that are summed, and from the atoms' cores where their datasets allow that.", "The free electrons' plasma energy is 3.73 eV (4.5 across c and 0.8 along c). The plasmon is given for light polarised across c, where the crystal conducts best. That polarisation's ε₁ first rises through zero at 2.63 eV, but with an ε₂ of 3.8 that is too damped to count as a plasmon. With such a loss a zero counts only if its width is under a fifth of its energy, and this one's width is 0.77 eV. The lowest zero that is sharp, or has little loss, is the plasmon at 14.94 eV.", "Up to 8 eV, the mean ε₂ of the transitions between bands has local peaks of 35 at 0.7 eV, 11 at 2.0 eV, 7.6 at 4.6 eV and 7.0 at 6.9 eV. For light polarised across c, the ε₂ of the transitions between bands is already over 1 at 0.3 eV, the lowest energy that is looked at, so no onset is given. A clear window, in which it stays under 1 just above the plasmon, is looked for only where the plasmon lies under 5 eV.", "At 633 nm, by axis, ε is −3.8 + 12i across c and 11 + 11i along c. Depending on the polarisation, it reflects 53% across c and 39% along c, a contrast of 13 points by the unrounded values.", "Between 0.5 and 5 eV, a small sphere of it in water absorbs with its most prominent peak at 2.47 eV, where its cross-section for each volume is 41 μm² per μm³ and ε is −1.9 + 4.4i for the polarisation that absorbs most. The sphere's plasmon needs ε₁ near −3.5 and a small ε₂.", "From 0.3 eV, the lowest energy that is looked at, to 0.45 eV the crystal is hyperbolic: ε₁ is negative for one polarisation and positive for another, and in both larger in size than ε₂. The loss matters least at 0.34 eV, where ε is −122 + 68i across c and 15 + 8.6i along c. Its upper end is set by the negative ε₁, and just beyond it ε is −49 + 50i across c.", "ε₁ only grazes zero at the plasmon of 14.94 eV, so a small change in ε₁ would remove that crossing. At energies just above the plasmon it stays under 0.02, and it turns negative again at 15.14 eV. Its widest positive stretch after that is from 15.68 eV to the spectrum's end, at 24.00 eV."]}, "run_times": {"this_property": ["r²SCAN single point with independent-particle optics (6 atoms, 576 k-points, 54 empty bands, k·p interpolation between the k-points): 36 s on 16 vCPUs (Intel Xeon)."]}}